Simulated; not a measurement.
{"formula": "Na2BiSbO4", "space_group": "C2", "property": "spin–orbit splittings at the band edges", "method": {"name": "r²SCAN with spin–orbit coupling", "program": "dft", "known_error": "In our tests on 11 semiconductors with no atom heavier than tellurium, r²SCAN's split-off energies were typically 5% under the measured ones (in Carrier and Wei, arXiv:cond-mat/0403409), while its gaps are usually too narrow, and its spin splittings have had only one test against measurement (Sakano et al., arXiv:1205.3005)."}, "notes": ["The bands, and so the gap, were made self-consistent with spin–orbit coupling, with no atom moved.", "The ground state's gap with the coupling is from another run, whose band edges were sought in another way.", "Coordinates of k are in the reciprocal axes of the conventional cell.", "The remaining notes are on the crystal's structure and ground state.", "The gap in r²SCAN is typically 20 to 30% too narrow, by our tests."], "values": {"r²SCAN_gap_without_the_coupling_eV": 1.53, "r²SCAN_gap_with_the_coupling_eV": 1.41, "valence_top_at": "near k = (0.06, 0.99, 0.02)", "conduction_bottom_at": "near k = (0.06, 1, −0.07)", "valence_spin_splitting_meV": 65, "valence_spin_splitting_coefficient_α_eV_Å": 0.45, "conduction_spin_splitting_meV": 140, "conduction_spin_splitting_coefficient_α_eV_Å": 0.96}, "structure": {"cell": {"a": 7.497, "b": 7.384, "c": 5.721, "beta": 128.71}, "sites": [["Na", "2a", 0, 0, 0], ["Na", "2b", 0, 0.2464, 0.5], ["Bi", "2a", 0, 0.5149, 0], ["Sb", "2b", 0, 0.7466, 0.5], ["O", "4c", 0.2053, 0.5766, 0.5078], ["O", "4c", 0.2039, 0.7056, 0.989]], "relaxed_in": "r²SCAN", "starting_structure": "a calculated one from the Open Quantum Materials Database"}, "ground_state": {"method": "r²SCAN", "program": "dft", "energy_above_hull_meV_per_atom": 57, "magnetic_order": "none"}, "notes_on_the_results": {"notes": ["Without the coupling, neither edge is a threefold level that lies clear of the other bands, so no split-off energy is given.", "Spins at the valence edge: the band's two branches lie 65 meV apart. The edge lies 0.089 Å⁻¹ from the zone-boundary point k = (0, 1, 0), where time reversal makes them meet, and 18 meV higher than the band there. Near that point they part by 2αk, with a linear coefficient α of 0.45 eV Å roughly along [2 0 3], 0.15 along [2 0 −1], and next to nothing at right angles to both. The spins turn the opposite way to k as k goes round the point, in Dresselhaus's pattern. Their component along any one axis makes up at most 90% of their squared length, with each direction of k weighted by its splitting squared. Rashba's pattern makes up 7% of the spins' squared length, with the same weights.", "Spins at the conduction edge: the band's two branches lie 144 meV apart. The edge lies 0.078 Å⁻¹ from the zone-boundary point k = (0, 1, 0), where time reversal makes them meet, and 42 meV lower than the band there. Near that point they part by 2αk, with a linear coefficient α of 0.96 eV Å along [0 0 1], 0.13 roughly along [1 0 1], and next to nothing at right angles to both. The spins keep mostly to one axis, roughly along [1 0 −3]. Their component along it makes up 99% of their squared length, with each direction of k weighted by its splitting squared. Rashba's pattern makes up 2% of the spins' squared length, with the same weights."]}, "run_times": {"this_property": ["r²SCAN+SOC single point with band energies (8 atoms, 75 k-points, with a search for the band edges over many further k-points): 28 s on 16 vCPUs (Intel Xeon)."]}}